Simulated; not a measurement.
{"material": "amorphous SiO₂/largely crystalline HfO₂ with an oxide layer of 50% Al and 50% Y", "family": "dipole layers between amorphous silica and largely crystalline hafnia", "design": {"dopant": "Y", "codopant": "Al", "share": 50}, "added_cations_1e14_per_cm2": {"Al": 3.63, "Y": 3.63}, "method": "Learned potentials made this structure. NEP89 quenched the two films, and PET-MAD relaxed them, and then, with every mass set to 25 u, melted the middle of the stack at 5000 K, held it at 3200 K for 4.5 ps, cooled it to 1400 K in 9 ps and then to 100 K, and relaxed it. r²SCAN at 500 eV (PAW, Γ point, dipole correction) then relaxed it for up to 12 steps, towards 0.12 eV/Å. Atoms tagged 0 stayed where the potentials put them, and those tagged 2 moved as one body. The undoped stacks' and crystalline oxides' values were calculated beforehand in the DFT code, with the same PAW files. A threshold shift is the vacuum step of a blank, which is the same stack with a layer of HfO₂, less this stack's.", "check_against_measurements": "This method missed its check: for six elements, differences between mean shifts were 0.32 V off, where 0.25 was allowed and predicting no change gives 0.44. That supports a large change's direction, and not its size. The other quantities are unchecked. Measured with Al alone, in other stacks: +40 mV for each 10¹⁴/cm² (Suarez-Segovia et al., IEEE Electron Device Letters), and +0.12 V for 0.56 nm of its oxide (Zheng et al., IEEE Transactions on Electron Devices, 2022). Measured with Y alone, in other stacks: −0.14 V for 0.1 nm of its oxide, and −0.22 V for 0.7 nm (Zheng et al., IEEE Transactions on Electron Devices, 2022).", "limits": "There is no silicon channel, gate metal or fixed charge, and the layer was put at the interface by hand. The potentials have no explicit long-range electrostatics. PET-MAD's energies favour large dipoles more than r²SCAN's do, so it probably exaggerates differences between layers. The slab's free faces can set its gap. The melt's height is fixed by an assumed volume for each oxide, which the added thickness mostly repeats.", "note": "This is one small glass. Its step scatters from glass to glass by 0.6 to 1.2 V, depending on the layer, so only the mean of many is a prediction. A state's shares are as the DFT code divides it among the atoms, and another division would give other shares.", "zero_of_the_shifts": "The blank only adds HfO₂ to HfO₂, which should shift nothing, yet its vacuum step lies 0.26 ± 0.05 V from that of the stack with no layer, for an unknown cause. So the zero of these shifts is unsure by about that much, and those from the blank were mostly more negative than the measured ones. This layer's mean shift is negative from the blank and positive from the stack with no layer, so the calculation doesn't show which way it moves a threshold.", "threshold_shift_of_all_cells_V": {"mean": -0.181, "standard_error": 0.07, "cells": 128, "mean_from_the_stack_with_no_layer": 0.084}, "r2SCAN": {"vacuum_step_hafnia_less_silica_eV": -1.557, "slab_gap_eV": 3.949, "highest_filled_state_shares": {"O": 0.95, "Si": 0.0, "Hf": 0.04, "Y": 0.01, "Al": 0.0}, "lowest_empty_state_shares": {"O": 0.4, "Si": 0.0, "Hf": 0.6, "Y": 0.0, "Al": 0.0}, "threshold_shift_V": 0.142, "largest_force_left_eV_per_angstrom": 0.107, "dopants": {"Al": {"effective_coordination_number": 3.72, "oxygen_bond_angstrom": 1.756, "share_of_its_oxygens_on_Si": 0.75, "share_of_its_oxygens_on_Hf": 0.25}, "Y": {"effective_coordination_number": 5.03, "oxygen_bond_angstrom": 2.253, "share_of_its_oxygens_on_Si": 0.39, "share_of_its_oxygens_on_Hf": 0.56}}, "Si_O_Si_bridges": 41, "oxygens_on_one_Si": 14, "O_O_bonds": 0}, "structure_from_the_learned_potentials": {"cell_angstrom": [10.5, 10.5, 29.0], "elements": "O O O O O Si Si O Si Si Si O Si Si O O O Si O Si Si O O Si Si Si O O O O O Si O O O O O O O O Si O O O Si O O O O O O O O Si O O O Si Si O Si Si Si O Si O Si O O O O O Hf O O O Hf O Hf O O O O O O O Hf O O O Hf Hf O O O O Hf O O O O O O Hf Hf O Hf O Hf O O Hf O O Hf Hf O O Hf O Hf O Hf O Hf O Hf O O Hf O Hf O O Hf O O O O O O O Hf Hf O O O Y O Y Al O O O Al O Al Y O O Al O O Y", "tags": "10101100000011110010110100110001001100111010000101011100101101001011011021122222121211221221222121211111111222211122211221121112221212122121121111111111111111111111", "positions_angstrom": [[0.836, 7.816, 11.467], [6.463, 9.793, 5.309], [0.601, 5.609, 12.473], [7.145, 3.904, 5.69], [3.187, 7.108, 14.953], [9.381, 0.742, 9.094], [5.062, 9.721, 6.147], [4.737, 3.018, 6.233], [2.286, 0.317, 6.226], [1.471, 7.931, 7.495], [6.609, 5.971, 8.582], [3.157, 4.156, 7.963], [3.452, 6.065, 13.794], [1.715, 6.344, 11.536], [1.346, 8.222, 9.086], [3.085, 6.661, 12.328], [5.326, 6.929, 8.207], [5.747, 4.28, 6.424], [4.981, 9.168, 15.234], [3.699, 2.698, 7.422], [0.799, 9.099, 10.328], [4.857, 3.252, 11.154], [3.79, 0.089, 5.59], [7.931, 4.144, 13.722], [8.681, 3.822, 6.257], [6.807, 9.943, 8.576], [9.943, 9.896, 9.855], [2.742, 4.616, 13.945], [4.597, 8.189, 6.037], [6.177, 4.528, 7.975], [0.676, 4.201, 8.601], [4.087, 2.267, 10.193], [8.748, 3.639, 7.877], [8.982, 10.395, 5.37], [2.154, 5.55, 10.196], [6.822, 5.904, 10.163], [1.889, 9.407, 6.938], [8.011, 6.479, 7.861], [9.818, 2.152, 9.792], [7.752, 0.692, 9.035], [2.144, 4.215, 9.252], [4.516, 2.015, 8.641], [5.194, 9.304, 12.5], [9.978, 0.842, 7.586], [9.97, 1.032, 5.97], [5.452, 10.163, 7.686], [8.366, 7.775, 5.547], [2.373, 2.1, 12.886], [2.732, 6.909, 7.243], [1.682, 10.22, 11.015], [0.962, 0.732, 5.362], [6.838, 0.717, 11.757], [5.453, 6.245, 16.378], [4.565, 9.947, 13.897], [9.45, 2.54, 5.61], [2.49, 1.681, 7.1], [7.961, 5.225, 12.524], [7.912, 9.303, 5.888], [5.665, 10.255, 11.274], [6.136, 9.408, 9.972], [9.066, 6.73, 6.601], [8.188, 5.74, 11.014], [4.341, 6.862, 6.898], [4.889, 5.607, 5.993], [5.735, 5.052, 15.265], [9.337, 5.275, 5.92], [9.728, 3.655, 9.152], [4.199, 0.728, 11.0], [0.046, 7.358, 6.932], [2.526, 2.85, 10.088], [9.151, 4.665, 10.257], [7.828, 9.237, 7.521], [9.679, 9.427, 22.151], [1.795, 9.059, 19.347], [7.065, 5.842, 19.83], [0.291, 0.677, 21.872], [7.01, 7.676, 23.242], [5.859, 2.427, 23.681], [4.419, 2.425, 22.162], [3.051, 9.418, 23.624], [8.801, 1.298, 17.555], [0.606, 5.927, 23.687], [1.836, 6.343, 19.387], [5.859, 5.93, 23.681], [7.627, 9.09, 16.331], [1.771, 2.817, 18.975], [7.011, 4.177, 23.247], [3.049, 5.921, 23.635], [3.45, 8.075, 17.429], [0.292, 4.175, 21.875], [9.676, 2.427, 22.154], [3.532, 7.869, 19.405], [3.014, 0.675, 21.676], [5.539, 4.175, 21.866], [3.05, 2.417, 23.64], [5.051, 5.586, 13.835], [9.677, 5.927, 22.15], [9.612, 2.49, 20.058], [0.607, 2.424, 23.691], [9.366, 3.526, 13.99], [5.636, 1.183, 17.356], [4.126, 2.13, 19.956], [0.533, 7.65, 17.262], [8.262, 4.123, 19.411], [7.477, 7.865, 19.6], [8.73, 7.544, 18.157], [0.106, 7.514, 19.204], [5.54, 7.673, 21.856], [4.422, 5.923, 22.161], [3.016, 7.663, 21.676], [8.298, 2.43, 23.619], [5.65, 0.898, 19.337], [4.939, 3.661, 15.517], [5.624, 7.638, 18.771], [1.759, 7.672, 23.261], [1.757, 4.172, 23.267], [8.267, 4.177, 21.662], [7.319, 4.923, 15.034], [9.384, 8.196, 16.076], [8.266, 0.681, 21.662], [7.008, 0.677, 23.245], [9.677, 5.927, 20.078], [2.298, 0.665, 19.6], [8.298, 9.427, 23.612], [5.587, 5.559, 18.441], [4.271, 9.706, 20.027], [8.841, 0.662, 19.524], [3.014, 4.164, 21.683], [0.608, 9.424, 23.689], [4.424, 9.423, 22.153], [9.519, 9.211, 20.055], [1.759, 0.673, 23.263], [3.009, 0.592, 17.789], [0.295, 7.677, 21.867], [2.607, 4.551, 19.633], [5.859, 9.427, 23.675], [8.299, 5.931, 23.614], [3.826, 4.439, 18.07], [8.269, 7.675, 21.66], [10.41, 9.806, 15.885], [7.158, 2.09, 19.692], [5.537, 0.677, 21.86], [0.152, 2.462, 17.698], [7.363, 0.474, 16.429], [7.115, 9.944, 19.29], [6.756, 3.094, 13.293], [9.601, 7.42, 14.269], [4.396, 3.179, 13.24], [4.236, 5.884, 20.07], [3.7, 2.553, 17.007], [2.602, 0.504, 12.214], [9.653, 4.083, 17.955], [1.418, 2.672, 16.125], [8.886, 7.152, 11.278], [6.862, 1.358, 13.355], [2.982, 10.054, 13.636], [4.42, 7.716, 16.032], [0.969, 3.381, 14.014], [6.801, 4.127, 18.011], [0.424, 0.642, 18.75], [9.936, 7.0, 12.659], [5.155, 1.01, 13.931], [7.858, 0.946, 14.657], [1.715, 9.457, 16.911]]}, "structure_after_r2SCAN": {"cell_angstrom": [10.5, 10.5, 29.0], "elements": "O O O O O Si Si O Si Si Si O Si Si O O O Si O Si Si O O Si Si Si O O O O O Si O O O O O O O O Si O O O Si O O O O O O O O Si O O O Si Si O Si Si Si O Si O Si O O O O O Hf O O O Hf O Hf O O O O O O O Hf O O O Hf Hf O O O O Hf O O O O O O Hf Hf O Hf O Hf O O Hf O O Hf Hf O O Hf O Hf O Hf O Hf O Hf O O Hf O Hf O O Hf O O O O O O O Hf Hf O O O Y O Y Al O O O Al O Al Y O O Al O O Y", "tags": "10101100000011110010110100110001001100111010000101011100101101001011011021122222121211221221222121211111111222211122211221121112221212122121121111111111111111111111", "positions_angstrom": [[0.937, 7.837, 11.458], [6.463, 9.793, 5.309], [0.761, 5.63, 12.449], [7.145, 3.904, 5.69], [3.488, 7.168, 14.836], [9.394, 0.749, 9.099], [5.062, 9.721, 6.147], [4.737, 3.018, 6.233], [2.286, 0.317, 6.226], [1.471, 7.931, 7.495], [6.609, 5.971, 8.582], [3.157, 4.156, 7.963], [3.712, 6.142, 13.656], [1.847, 6.386, 11.501], [1.368, 8.249, 9.083], [3.252, 6.741, 12.216], [5.326, 6.929, 8.207], [5.747, 4.28, 6.424], [5.234, 9.247, 15.186], [3.699, 2.698, 7.422], [0.862, 9.132, 10.339], [4.929, 3.306, 11.067], [3.79, 0.089, 5.59], [8.162, 4.14, 13.64], [8.681, 3.822, 6.257], [6.807, 9.943, 8.576], [10.005, 9.94, 9.881], [2.998, 4.696, 13.804], [4.597, 8.189, 6.037], [6.177, 4.528, 7.975], [0.676, 4.201, 8.601], [4.111, 2.291, 10.187], [8.748, 3.639, 7.877], [8.982, 10.395, 5.37], [2.217, 5.569, 10.153], [6.867, 5.926, 10.163], [1.889, 9.407, 6.938], [8.011, 6.479, 7.861], [9.817, 2.162, 9.794], [7.764, 0.685, 9.032], [2.151, 4.217, 9.246], [4.516, 2.015, 8.641], [5.266, 9.332, 12.477], [9.978, 0.842, 7.586], [9.97, 1.032, 5.97], [5.452, 10.163, 7.686], [8.366, 7.775, 5.547], [2.558, 2.146, 12.86], [2.732, 6.909, 7.243], [1.769, 10.226, 11.051], [0.962, 0.732, 5.362], [6.926, 0.714, 11.687], [5.767, 6.321, 16.239], [4.732, 10.015, 13.884], [9.45, 2.54, 5.61], [2.49, 1.681, 7.1], [8.167, 5.293, 12.506], [7.912, 9.303, 5.888], [5.722, 10.278, 11.247], [6.148, 9.392, 9.959], [9.066, 6.73, 6.601], [8.265, 5.79, 10.974], [4.341, 6.862, 6.898], [4.889, 5.607, 5.993], [5.995, 5.137, 15.113], [9.337, 5.275, 5.92], [9.734, 3.656, 9.141], [4.267, 0.761, 11.006], [0.046, 7.358, 6.932], [2.544, 2.861, 10.091], [9.191, 4.689, 10.228], [7.828, 9.237, 7.521], [10.178, 9.532, 22.018], [2.251, 9.157, 19.278], [7.515, 5.951, 19.724], [0.791, 0.782, 21.739], [7.51, 7.781, 23.11], [6.358, 2.531, 23.549], [4.919, 2.53, 22.029], [3.55, 9.523, 23.491], [9.272, 1.418, 17.427], [1.106, 6.032, 23.555], [2.307, 6.441, 19.265], [6.359, 6.035, 23.549], [7.989, 9.163, 16.289], [2.272, 2.911, 18.868], [7.51, 4.282, 23.115], [3.549, 6.026, 23.503], [3.782, 8.156, 17.329], [0.792, 4.28, 21.742], [10.175, 2.532, 22.021], [3.992, 7.974, 19.278], [3.513, 0.78, 21.544], [6.038, 4.28, 21.733], [3.55, 2.522, 23.508], [5.317, 5.672, 13.683], [10.177, 6.032, 22.018], [10.121, 2.589, 19.907], [1.106, 2.529, 23.558], [9.591, 3.508, 13.896], [6.11, 1.295, 17.241], [4.622, 2.236, 19.833], [0.95, 7.789, 17.153], [8.725, 4.25, 19.286], [7.922, 7.965, 19.484], [9.161, 7.603, 18.057], [0.584, 7.614, 19.09], [6.04, 7.778, 21.723], [4.921, 6.028, 22.028], [3.516, 7.768, 21.543], [8.797, 2.535, 23.487], [6.136, 1.009, 19.214], [5.192, 3.759, 15.381], [6.073, 7.744, 18.622], [2.258, 7.777, 23.128], [2.257, 4.277, 23.134], [8.766, 4.282, 21.53], [7.573, 4.926, 14.952], [9.739, 8.257, 16.003], [8.766, 0.786, 21.53], [7.507, 0.782, 23.112], [10.154, 6.022, 19.957], [2.777, 0.727, 19.484], [8.797, 9.532, 23.479], [6.046, 5.665, 18.307], [4.744, 9.814, 19.897], [9.323, 0.756, 19.387], [3.514, 4.269, 21.55], [1.107, 9.529, 23.556], [4.923, 9.528, 22.021], [9.996, 9.312, 19.925], [2.259, 0.778, 23.13], [3.473, 0.659, 17.676], [0.794, 7.782, 21.734], [3.088, 4.656, 19.517], [6.358, 9.532, 23.542], [8.798, 6.035, 23.482], [4.304, 4.532, 17.969], [8.768, 7.779, 21.527], [10.723, 9.889, 15.768], [7.648, 2.2, 19.572], [6.036, 0.782, 21.727], [0.601, 2.592, 17.647], [7.813, 0.557, 16.337], [7.593, 10.056, 19.171], [6.975, 3.111, 13.186], [9.816, 7.448, 14.209], [4.599, 3.209, 13.164], [4.712, 5.989, 19.946], [4.104, 2.636, 16.932], [2.705, 0.519, 12.246], [10.105, 4.226, 17.831], [1.819, 2.77, 16.046], [8.999, 7.19, 11.202], [7.043, 1.374, 13.272], [3.132, 10.128, 13.708], [4.711, 7.765, 15.931], [1.207, 3.482, 13.96], [7.27, 4.247, 17.89], [0.91, 0.713, 18.593], [10.049, 6.99, 12.594], [5.334, 1.068, 13.876], [8.108, 0.931, 14.501], [2.065, 9.622, 16.774]]}, "run_times": ["melt and quench of 2 cells with the learned potential PET-MAD, 64 runs (164 atoms): 1,967 to 5,320 s each on 4 vCPUs (AMD EPYC, Intel Xeon).", "r²SCAN relaxation, 128 runs (164 atoms): 101 to 835 s each on 16 vCPUs (AMD EPYC, Intel Xeon).", "HSE06 single point, 4 runs (164 atoms): 487 to 615 s each on 16 vCPUs (AMD EPYC)."]}